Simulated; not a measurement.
{"formula": "RbCoFe2Br8", "space_group": "P1", "property": "band gap", "method": {"name": "HSE06, without phonons or spin–orbit coupling", "program": "dft", "known_error": "In our tests on 44 magnetic insulators of 3d metals, HSE06 missed the measured gap, mostly an edge of absorption, by 0.7 eV on average, and was usually too wide."}, "notes": ["The least direct gap is taken within one spin.", "HSE06's band edges were sought on its k-mesh, at points where the ground state's bands lie at or near their edges, and where its own levels pointed to a narrower gap. So a place that symmetry doesn't fix is usually taken from those bands, and is only rough.", "Coordinates of k are in the reciprocal axes of the conventional cell.", "The remaining notes are on the crystal's structure and ground state.", "r²SCAN+U+rVV10 can choose the wrong magnetic order, or give one to a crystal that really has none.", "With a U, an order of the d orbitals can distort a crystal far more than it really does."], "caution": "The crystal's structure or ground state is in some doubt; see the notes after the results.", "values": {"band_gap_eV": 1.47, "gap_type": "indirect, but nearly direct", "valence_top_at": "near k = (0.29, −0.19, 0.24)", "conduction_bottom_at": "zone-boundary point k = (0.5, 0.5, 0.5)", "least_direct_gap_eV": 1.49, "least_direct_gap_at": "zone-boundary point k = (0.5, 0, 0.5)", "sizes_of_the_largest_moments_within_atomic_spheres_μB": {"Fe": 3.91, "Co": 2.63, "Br": 0.16}}, "structure": {"cell": {"a": 6.454, "b": 6.498, "c": 9.558, "alpha": 82.96, "beta": 82.58, "gamma": 69.48}, "sites": [["Rb", "1a", 0, 0, 0], ["Co", "1a", 0.9943, 0.0002, 0.5169], ["Fe", "1a", 0.3975, 0.3963, 0.3025], ["Fe", "1a", 0.6288, 0.6297, 0.7196], ["Br", "1a", 0.2181, 0.7276, 0.7048], ["Br", "1a", 0.2436, 0.2459, 0.5094], ["Br", "1a", 0.2807, 0.7872, 0.3044], ["Br", "1a", 0.3242, 0.3133, 0.088], ["Br", "1a", 0.685, 0.6772, 0.9548], ["Br", "1a", 0.727, 0.2199, 0.7074], ["Br", "1a", 0.7669, 0.7676, 0.4904], ["Br", "1a", 0.7912, 0.2823, 0.3057]], "relaxed_in": "r²SCAN+U+rVV10 (U = 2.3 eV on Co and 2.5 eV on Fe)", "starting_structure": "a calculated one from the Alexandria database"}, "ground_state": {"method": "r²SCAN+U+rVV10", "program": "dft", "energy_above_hull_meV_per_atom": 79, "band_gap_eV": 0.91, "magnetic_order": "ferrimagnetic", "kind_of_order_is_decided_in_this_method": false}, "notes_on_the_results": {"notes": ["Both edges belong to the minority spin.", "The remaining notes are on the crystal's structure and ground state.", "The crystal's structure is within 0.1 Å of space group Cm.", "The crystal's relaxation began in space group C2/m with 12 atoms in the primitive cell, and didn't keep that symmetry.", "The magnetic order is undecided, since the lowest states are too close to rank with confidence."]}, "run_times": {"this_property": ["HSE06 single point with band energies (12 atoms, 24 k-points, bands at 10 k-points, spin-polarised): 1.9 min on 16 vCPUs (Intel Xeon)."]}}